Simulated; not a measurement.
{"formula": "Sc3As2", "space_group": "Pnma", "property": "optical response and colour of a metal", "method": {"name": "r²SCAN", "program": "dft", "known_error": "In our tests on 21 metals, its reflectance near 633 nm missed the measured one by 4 percentage points in the median, but by 19 to 28 in copper, TiN and AuAl₂, and in an earlier test by 38 in VN."}, "notes": ["The spectrum is that of independent particles, without local fields or spin–orbit coupling. The free electrons' damping isn't calculated, but taken as 0.1 eV. The transitions between bands are smeared by 0.1 eV, and their lifetimes, which would smooth peaks and dips, are left out.", "A reflectance is a flat surface's at normal incidence, and the colour is that of its mirror reflection in daylight. They and ε are means over polarisations. The film is free-standing and has that mean ε, and the sunlight is AM1.5G. The sphere is far smaller than the wavelength, and a value for a range is a mean over photon energy. The dip is the lowest clear local minimum from 390 to 750 nm, and its place is only rough.", "The lowest plasmon is taken as the first energy at which ε₁ rises through zero with an ε₂ under 2, or under 5 if that zero is sharp. The strongest peak of energy loss can lie far higher. Over 8 eV ε₁ often grazes zero, so the plasmon can be many eV wide, and another zero could have counted. Its energy hasn't been tested against measurement."], "caution": "The crystal's structure or ground state is in some doubt; see the notes after the results.", "values": {"unscreened_plasma_energy_of_free_electrons_eV": 1.75, "least_unscreened_plasma_energy_over_polarisations_eV": 1.07, "polarisation_of_plasmon_and_onset": "along b", "lowest_plasmon_eV": 16.73, "interband_onset_eV": null, "reflectance_percent": {"450 nm": 38, "550 nm": 33, "633 nm": 28, "650 nm": 28}, "permittivity_at_633_nm": {"ε1": 5.7, "ε2": 6.2}, "dip_in_reflectance": {"wavelength_nm": 630, "reflectance_percent": 28}, "interband_ε2": {"0.5 eV": 56, "0.75 eV": 30, "1 eV": 19, "1.25 eV": 14, "1.5 eV": 11, "2 eV": 6.2, "3 eV": 12, "5 eV": 8.8}, "colour_CIELAB": {"L*": 64, "a*": -2, "b*": -7, "C*": 7}, "sunlight_absorbed_by_an_opaque_piece_percent": 58, "daylight_through_a_10_nm_film_percent": 46, "width_of_hyperbolic_range_eV": 0.0, "absorption_of_a_small_sphere_in_water_um2_per_um3": {"400 to 700 nm": 12, "700 to 1350 nm": 10}, "mean_interband_ε2_from_800_to_2500_nm": 23}, "structure": {"cell": {"a": 7.141, "b": 3.878, "c": 14.774}, "sites": [["Sc", "4c", 0.0038, 0.25, 0.1039], ["Sc", "4c", 0.1629, 0.25, 0.7245], ["Sc", "4c", 0.362, 0.25, 0.9309], ["As", "4c", 0.1225, 0.25, 0.2941], ["As", "4c", 0.2539, 0.25, 0.5436]], "relaxed_in": "r²SCAN", "starting_structure": "a calculated one from the Materials Project"}, "ground_state": {"method": "r²SCAN", "program": "dft", "energy_above_hull_meV_per_atom": 0, "magnetic_order": "none"}, "notes_on_the_results": {"notes": ["The free electrons' plasma energy is 1.75 eV (1.1 along a, 2.5 along b and 1.4 along c). The plasmon is given for light polarised along b, where the crystal conducts best. That polarisation's ε₁ first rises through zero at 0.37 eV, but with an ε₂ of 42 that is too damped to count as a plasmon. The lowest zero that is sharp, or has little loss, is the plasmon at 16.73 eV.", "Up to 8 eV, the mean ε₂ of the transitions between bands has a local peak of 12 at 3.0 eV. For light polarised along b, the ε₂ of the transitions between bands is already over 1 at 0.3 eV, the lowest energy that is looked at, so no onset is given. A clear window, in which it stays under 1 just above the plasmon, is looked for only where the plasmon lies under 5 eV.", "Between 0.5 and 5 eV, a small sphere of it in water absorbs with its most prominent peak at 1.68 eV, where its cross-section for each volume is 15 μm² per μm³ and ε is −0.01 + 8.0i for the polarisation that absorbs most. By 5 eV that cross-section has risen further, to 49. The sphere's plasmon needs ε₁ near −3.5 and a small ε₂.", "From 5.28 eV to 6.24 eV, ε₁ is negative for one polarisation and positive for another, and that is the widest of several such stretches. But to count as hyperbolic it has to be larger in size than ε₂ in both, and no such range is 0.05 eV wide. Within that stretch it comes nearest at 6.12 eV, where ε is 1.1 + 8.0i along a, −0.17 + 8.3i along b and −0.76 + 7.7i along c.", "The remaining notes are on the crystal's structure and ground state.", "Learned potentials relaxed some other structures of this formula and put them higher, and DFT didn't calculate them, so one may still be lower."]}, "run_times": {"this_property": ["r²SCAN single point with independent-particle optics (20 atoms, 144 k-points, 177 empty bands): 44 min on 16 vCPUs (AMD EPYC)."]}}